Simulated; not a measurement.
{"material": "Bi(0001) on MoSi₂(001) (molybdenum disilicide structure)", "family": "metal films on silicides and a germanide", "design": {"metal": "Bi(0001)", "substrate": "MoSi2(001)"}, "interface": "Bi(0001) on MoSi₂(001) (molybdenum disilicide structure)", "metal_structure": "α-arsenic", "model": "A clean film on a clean face, at 0 K. It is strained to a common cell with at least six of its atoms to a layer, and never to a smaller one or a multiple of that, even where the two lattices match, so it usually meets the face at many different sites. The work of adhesion is the work to part them, or twice the metal's surface energy if that is less. The contact angle follows from it by the Young–Dupré equation.", "method": "r²SCAN+rVV10 with PAW at 450 eV, in the DFT code. The learned potential PET-MAD searched for the face's reconstruction and the film's placing, and DFT relaxed the lowest that it found, with the ceramic's lower half held and the film's outer layers rigid. There is no dipole correction. Each material's crystal and surface energy, and an insulator's band edges, were calculated once beforehand, and aren't among this design's timed runs.", "check_against_measurements": {"summary": "No measurement of wetting was found for these crystals, so the values are unchecked. On insulating oxides and halides, the same method's changes were 0.73 J/m² off, against 0.84 for predicting none.", "properties": {}}, "warnings": ["There is no spin–orbit coupling, which weakens the bonds of metallic bismuth, and lowers the conduction edge of a compound of lead or bismuth."], "work_of_adhesion_J_per_m2": 0.62, "work_to_part_J_per_m2": 0.9, "work_to_part_before_sides_relax_J_per_m2": 0.99, "work_to_part_by_PET_MAD_J_per_m2": 0.39, "given_back_as_sides_relax_J_per_m2": {"film": 0.06, "ceramic": 0.02}, "contact_angle_degrees": 0, "metal_surface_energy_J_per_m2": 0.31, "ceramic_surface_energy_mean_of_both_faces_J_per_m2": 2.74, "first_layer_above_highest_ceramic_atom_angstrom": 2.45, "first_layer_to_nearest_ceramic_atom": {"Bi–Si": {"least_angstrom": 2.75, "mean_angstrom": 2.85, "film_atoms": 7, "film_atoms_near_the_least": 7, "near_means_within_angstrom": 0.35}, "Bi–Mo": {"least_angstrom": 3.67, "mean_angstrom": 3.95, "film_atoms": 7, "film_atoms_near_the_least": 4, "near_means_within_angstrom": 0.35}}, "in_the_top_angstrom_of_a_cell_of_the_bare_face": "1 Si", "area_angstrom2": 122.6, "film_principal_strains": [0.0373, -0.0458], "angle_as_laid_between_film_shortest_in_plane_bond_and_face_shortest_repeat_degrees": 11.3, "k_mesh": [6, 1, 1], "crystals": ["MoSi₂ is indexed in I4/mmm, with a = 3.197 Å, c = 7.811 Å, as DFT relaxed it. It started from the Crystallography Open Database's entry 1010282, which PET-MAD relaxed first.", "Bi is indexed in R-3m, with a = 4.521 Å, c = 12.034 Å, as DFT relaxed it. It started from the Crystallography Open Database's entry 9009658, which PET-MAD relaxed first."], "structure_relaxed_by_PET_MAD": {"cell_angstrom": [[3.197, 3.197, 0.0], [-19.18, 19.18, 0.0], [0.0, 0.0, 33.577]], "elements": ["Si", "Si", "Si", "Si", "Si", "Si", "Si", "Si", "Si", "Si", "Si", "Si", "Mo", "Mo", "Mo", "Mo", "Mo", "Mo", "Mo", "Mo", "Mo", "Mo", "Mo", "Mo", "Si", "Si", "Si", "Si", "Si", "Si", "Si", "Si", "Si", "Si", "Si", "Si", "Si", "Si", "Si", "Si", "Si", "Si", "Si", "Si", "Si", "Si", "Si", "Si", "Mo", "Mo", "Mo", "Mo", "Mo", "Mo", "Mo", "Mo", "Mo", "Mo", "Mo", "Mo", "Si", "Si", "Si", "Si", "Si", "Si", "Si", "Si", "Si", "Si", "Si", "Si", "Si", "Si", "Si", "Si", "Si", "Si", "Si", "Si", "Si", "Si", "Si", "Si", "Mo", "Mo", "Mo", "Mo", "Mo", "Mo", "Mo", "Mo", "Mo", "Mo", "Mo", "Mo", "Si", "Si", "Si", "Si", "Si", "Si", "Si", "Si", "Si", "Si", "Si", "Si", "Bi", "Bi", "Bi", "Bi", "Bi", "Bi", "Bi", "Bi", "Bi", "Bi", "Bi", "Bi", "Bi", "Bi", "Bi", "Bi", "Bi", "Bi", "Bi", "Bi", "Bi", "Bi", "Bi", "Bi", "Bi", "Bi", "Bi", "Bi", "Bi", "Bi", "Bi", "Bi", "Bi", "Bi", "Bi", "Bi", "Bi", "Bi", "Bi", "Bi", "Bi", "Bi"], "positions_angstrom": [[-14.385, 17.582, 5.5], [-17.582, 17.582, 5.5], [-11.188, 14.386, 5.5], [-14.385, 14.386, 5.5], [-7.992, 11.189, 5.5], [-11.188, 11.189, 5.5], [-4.795, 7.992, 5.5], [-7.992, 7.992, 5.5], [-1.598, 4.795, 5.5], [-4.795, 4.795, 5.5], [1.598, 1.599, 5.5], [-1.598, 1.599, 5.5], [-15.984, 15.984, 6.724], [-15.984, 19.181, 6.724], [-12.787, 12.787, 6.724], [-12.787, 15.984, 6.724], [-9.59, 9.59, 6.724], [-9.59, 12.787, 6.724], [-6.393, 6.394, 6.724], [-6.393, 9.59, 6.724], [-3.197, 3.197, 6.724], [-3.197, 6.394, 6.724], [0.0, 0.0, 6.724], [0.0, 3.197, 6.724], [-14.385, 17.582, 8.0], [-17.582, 17.582, 8.0], [-11.188, 14.386, 8.0], [-14.385, 14.386, 8.0], [-7.992, 11.189, 8.0], [-11.188, 11.189, 8.0], [-4.795, 7.992, 8.0], [-7.992, 7.992, 8.0], [-1.598, 4.795, 8.0], [-4.795, 4.795, 8.0], [1.599, 1.599, 8.0], [-1.598, 1.599, 8.0], [-15.983, 15.984, 9.302], [-15.983, 19.18, 9.302], [-12.787, 12.787, 9.302], [-12.787, 15.984, 9.302], [-9.59, 9.59, 9.302], [-9.59, 12.787, 9.302], [-6.393, 6.394, 9.302], [-6.393, 9.59, 9.302], [-3.196, 3.197, 9.302], [-3.196, 6.394, 9.302], [0.0, 0.0, 9.302], [0.0, 3.197, 9.302], [-14.385, 17.582, 10.603], [-17.582, 17.582, 10.603], [-11.188, 14.385, 10.603], [-14.385, 14.385, 10.603], [-7.992, 11.189, 10.603], [-11.188, 11.189, 10.603], [-4.795, 7.992, 10.603], [-7.992, 7.992, 10.603], [-1.598, 4.795, 10.603], [-4.795, 4.795, 10.603], [1.598, 1.598, 10.603], [-1.598, 1.598, 10.603], [-15.981, 15.986, 11.886], [-15.985, 19.184, 11.882], [-12.789, 12.787, 11.889], [-12.786, 15.984, 11.887], [-9.592, 9.594, 11.889], [-9.59, 12.788, 11.887], [-6.394, 6.396, 11.885], [-6.395, 9.592, 11.887], [-3.194, 3.195, 11.887], [-3.192, 6.396, 11.887], [-0.005, -0.001, 11.883], [-0.005, 3.195, 11.888], [-14.38, 17.587, 13.176], [-17.581, 17.586, 13.183], [-11.193, 14.383, 13.193], [-14.385, 14.386, 13.196], [-7.993, 11.193, 13.189], [-11.191, 11.192, 13.194], [-4.791, 7.991, 13.184], [-7.995, 7.994, 13.182], [-1.594, 4.796, 13.196], [-4.785, 4.802, 13.183], [1.588, 1.593, 13.182], [-1.606, 1.592, 13.194], [-15.985, 15.999, 14.45], [-15.979, 19.181, 14.46], [-12.795, 12.786, 14.474], [-12.792, 15.986, 14.476], [-9.584, 9.588, 14.459], [-9.59, 12.787, 14.466], [-6.393, 6.397, 14.468], [-6.405, 9.595, 14.454], [-3.192, 3.199, 14.468], [-3.186, 6.404, 14.468], [-19.196, 19.171, 14.457], [-0.006, 3.179, 14.463], [-14.381, 17.588, 15.674], [-17.592, 17.591, 15.704], [-11.182, 14.382, 15.735], [-14.388, 14.391, 15.722], [-7.998, 11.202, 15.704], [-11.201, 11.21, 15.729], [-4.791, 7.987, 15.7], [-7.989, 7.977, 15.678], [-1.59, 4.799, 15.717], [-4.779, 4.806, 15.71], [1.594, 1.576, 15.697], [-1.604, 1.592, 15.728], [-27.632, 36.485, 18.509], [-26.384, 32.291, 18.135], [-21.566, 31.683, 18.213], [-20.338, 27.45, 18.515], [-15.768, 26.587, 18.185], [-14.452, 22.38, 18.181], [-32.088, 37.439, 18.167], [-30.274, 35.803, 20.052], [-25.62, 34.715, 19.915], [-24.043, 30.963, 19.957], [-19.713, 30.026, 20.021], [-18.354, 25.728, 20.018], [-13.777, 24.925, 19.918], [-31.533, 39.978, 19.85], [-29.369, 38.451, 22.453], [-27.999, 34.341, 22.453], [-23.432, 33.427, 22.453], [-22.062, 29.317, 22.453], [-17.495, 28.404, 22.453], [-16.125, 24.294, 22.453], [-14.755, 20.184, 22.453], [-27.39, 36.776, 24.066], [-26.02, 32.666, 24.066], [-21.453, 31.753, 24.066], [-20.083, 27.643, 24.066], [-15.516, 26.73, 24.066], [-14.146, 22.619, 24.066], [-31.956, 37.69, 24.066], [-29.978, 36.015, 26.464], [-25.411, 35.102, 26.464], [-24.041, 30.992, 26.464], [-19.474, 30.078, 26.464], [-18.104, 25.968, 26.464], [-13.537, 25.055, 26.464], [-31.348, 40.125, 26.464], [-29.369, 38.451, 28.077], [-27.999, 34.341, 28.077], [-23.432, 33.427, 28.077], [-22.062, 29.317, 28.077], [-17.495, 28.404, 28.077], [-16.125, 24.294, 28.077], [-14.755, 20.184, 28.077]]}, "structure_relaxed_by_DFT": {"cell_angstrom": [[3.197, 3.197, 0.0], [-19.18, 19.18, 0.0], [0.0, 0.0, 33.577]], "elements": ["Si", "Si", "Si", "Si", "Si", "Si", "Si", "Si", "Si", "Si", "Si", "Si", "Mo", "Mo", "Mo", "Mo", "Mo", "Mo", "Mo", "Mo", "Mo", "Mo", "Mo", "Mo", "Si", "Si", "Si", "Si", "Si", "Si", "Si", "Si", "Si", "Si", "Si", "Si", "Si", "Si", "Si", "Si", "Si", "Si", "Si", "Si", "Si", "Si", "Si", "Si", "Mo", "Mo", "Mo", "Mo", "Mo", "Mo", "Mo", "Mo", "Mo", "Mo", "Mo", "Mo", "Si", "Si", "Si", "Si", "Si", "Si", "Si", "Si", "Si", "Si", "Si", "Si", "Si", "Si", "Si", "Si", "Si", "Si", "Si", "Si", "Si", "Si", "Si", "Si", "Mo", "Mo", "Mo", "Mo", "Mo", "Mo", "Mo", "Mo", "Mo", "Mo", "Mo", "Mo", "Si", "Si", "Si", "Si", "Si", "Si", "Si", "Si", "Si", "Si", "Si", "Si", "Bi", "Bi", "Bi", "Bi", "Bi", "Bi", "Bi", "Bi", "Bi", "Bi", "Bi", "Bi", "Bi", "Bi", "Bi", "Bi", "Bi", "Bi", "Bi", "Bi", "Bi", "Bi", "Bi", "Bi", "Bi", "Bi", "Bi", "Bi", "Bi", "Bi", "Bi", "Bi", "Bi", "Bi", "Bi", "Bi", "Bi", "Bi", "Bi", "Bi", "Bi", "Bi"], "positions_angstrom": [[-14.385, 17.582, 5.5], [-17.582, 17.582, 5.5], [-11.188, 14.386, 5.5], [-14.385, 14.386, 5.5], [-7.992, 11.189, 5.5], [-11.188, 11.189, 5.5], [-4.795, 7.992, 5.5], [-7.992, 7.992, 5.5], [-1.598, 4.795, 5.5], [-4.795, 4.795, 5.5], [1.598, 1.599, 5.5], [-1.598, 1.599, 5.5], [-15.984, 15.984, 6.724], [-15.984, 19.181, 6.724], [-12.787, 12.787, 6.724], [-12.787, 15.984, 6.724], [-9.59, 9.59, 6.724], [-9.59, 12.787, 6.724], [-6.393, 6.394, 6.724], [-6.393, 9.59, 6.724], [-3.197, 3.197, 6.724], [-3.197, 6.394, 6.724], [0.0, 0.0, 6.724], [0.0, 3.197, 6.724], [-14.385, 17.582, 8.0], [-17.582, 17.582, 8.0], [-11.188, 14.386, 8.0], [-14.385, 14.386, 8.0], [-7.992, 11.189, 8.0], [-11.188, 11.189, 8.0], [-4.795, 7.992, 8.0], [-7.992, 7.992, 8.0], [-1.598, 4.795, 8.0], [-4.795, 4.795, 8.0], [1.599, 1.599, 8.0], [-1.598, 1.599, 8.0], [-15.983, 15.984, 9.302], [-15.983, 19.18, 9.302], [-12.787, 12.787, 9.302], [-12.787, 15.984, 9.302], [-9.59, 9.59, 9.302], [-9.59, 12.787, 9.302], [-6.393, 6.394, 9.302], [-6.393, 9.59, 9.302], [-3.196, 3.197, 9.302], [-3.196, 6.394, 9.302], [0.0, 0.0, 9.302], [0.0, 3.197, 9.302], [-14.385, 17.582, 10.603], [-17.582, 17.582, 10.603], [-11.188, 14.385, 10.603], [-14.385, 14.385, 10.603], [-7.992, 11.189, 10.603], [-11.188, 11.189, 10.603], [-4.795, 7.992, 10.603], [-7.992, 7.992, 10.603], [-1.598, 4.795, 10.603], [-4.795, 4.795, 10.603], [1.598, 1.598, 10.603], [-1.598, 1.598, 10.603], [-15.985, 15.985, 11.905], [-15.987, 19.178, 11.903], [-12.79, 12.792, 11.904], [-12.786, 15.985, 11.903], [-9.591, 9.592, 11.912], [-9.591, 12.789, 11.906], [-6.396, 6.39, 11.902], [-6.397, 9.588, 11.909], [-3.191, 3.199, 11.906], [-3.194, 6.393, 11.903], [-0.003, -0.004, 11.904], [0.003, 3.198, 11.907], [-14.382, 17.586, 13.203], [-17.589, 17.579, 13.22], [-11.192, 14.388, 13.206], [-14.391, 14.398, 13.219], [-7.991, 11.193, 13.231], [-11.189, 11.193, 13.223], [-4.803, 7.985, 13.213], [-8.004, 7.989, 13.214], [-1.583, 4.797, 13.227], [-4.783, 4.796, 13.203], [1.591, 1.585, 13.213], [-1.598, 1.601, 13.214], [-15.991, 16.001, 14.476], [-15.982, 19.165, 14.483], [-12.801, 12.8, 14.47], [-12.782, 15.989, 14.486], [-9.587, 9.594, 14.498], [-9.597, 12.797, 14.511], [-6.394, 6.374, 14.482], [-6.411, 9.586, 14.493], [-3.177, 3.208, 14.503], [-3.186, 6.398, 14.475], [-19.202, 19.169, 14.491], [0.011, 3.19, 14.475], [-14.368, 17.568, 15.713], [-17.622, 17.6, 15.77], [-11.196, 14.403, 15.755], [-14.384, 14.401, 15.768], [-8.012, 11.219, 15.774], [-11.222, 11.236, 15.762], [-4.795, 7.947, 15.742], [-7.984, 7.95, 15.722], [-1.57, 4.817, 15.782], [-4.782, 4.804, 15.741], [1.602, 1.546, 15.75], [-1.602, 1.621, 15.752], [-27.576, 36.427, 18.458], [-26.2, 32.379, 18.086], [-21.569, 31.704, 18.125], [-20.24, 27.489, 18.444], [-15.86, 26.494, 18.141], [-14.364, 22.426, 18.251], [-32.069, 37.522, 18.11], [-30.286, 35.809, 19.965], [-25.431, 34.803, 19.887], [-24.018, 30.961, 19.924], [-19.646, 30.104, 19.963], [-18.341, 25.648, 19.967], [-13.73, 24.976, 19.928], [-31.448, 40.018, 19.888], [-29.376, 38.438, 22.322], [-28.006, 34.328, 22.322], [-23.44, 33.414, 22.322], [-22.07, 29.304, 22.322], [-17.503, 28.391, 22.322], [-16.133, 24.281, 22.322], [-14.763, 20.171, 22.322], [-27.398, 36.763, 23.935], [-26.028, 32.653, 23.935], [-21.461, 31.74, 23.935], [-20.091, 27.63, 23.935], [-15.524, 26.717, 23.935], [-14.154, 22.606, 23.935], [-31.964, 37.677, 23.935], [-29.985, 36.002, 26.334], [-25.419, 35.089, 26.334], [-24.049, 30.979, 26.334], [-19.482, 30.066, 26.334], [-18.112, 25.956, 26.334], [-13.545, 25.042, 26.334], [-31.355, 40.112, 26.334], [-29.376, 38.438, 27.946], [-28.006, 34.328, 27.946], [-23.44, 33.414, 27.946], [-22.07, 29.304, 27.946], [-17.503, 28.391, 27.946], [-16.133, 24.281, 27.946], [-14.763, 20.171, 27.946]]}, "work_of_adhesion_is_capped": "The calculated work to part is larger than the metal's own work of cohesion, so the work of adhesion is the latter. The work to part is the interface's, and a margin of under about 0.1 J/m² doesn't settle which would break first.", "run_times": ["search of a film's placings with PET-MAD (150 atoms): 64 s on 16 vCPUs (AMD EPYC).", "r²SCAN+rVV10 relaxation of a slab, 5 runs (42 to 150 atoms): 54 to 358 s each on 16 vCPUs (AMD EPYC, Intel Xeon)."]}